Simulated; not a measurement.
{"formula": "Sr2GaAlS5", "space_group": "Cmc2_1", "property": "effective masses", "method": {"name": "r²SCAN without spin–orbit coupling or phonons, as the bare bands' conductivity masses, averaged over each edge's carriers at 300 K", "program": "The DFT code and BoltzTraP2 26.3.1", "known_error": "In our tests against HSE06 with spin–orbit coupling, r²SCAN's mean masses were 8% off for the electrons of 12 semiconductors and 13% off for the holes of nine, which were mostly too light."}, "notes": ["A carrier's mass is the harmonic mean over directions.", "The distance to the next band is the least at one k-point, among the states within 0.1 eV of the edge.", "Coordinates of k are in the reciprocal axes of the conventional cell.", "The remaining notes are on the crystal's structure and ground state.", "The gap in r²SCAN is typically 20 to 30% too narrow, by our tests."], "values": {"electron_mass_mₑ": 0.44, "electron_masses_by_direction_mₑ": {"along a": 0.19, "along c": 0.98, "along b": 2.7}, "electron_density_of_states_mass_mₑ": 0.72, "effective_density_of_conduction_states_at_300_K_per_cm3": 1.5e+19, "conduction_bottom_at": "zone-boundary point k = (0, 1, 0)", "distance_to_the_next_conduction_band_eV": 0.21, "hole_mass_mₑ": 1.1, "hole_masses_by_direction_mₑ": {"along a": 0.51, "along c": 2.0, "along b": 3.1}, "hole_density_of_states_mass_mₑ": 1.6, "effective_density_of_valence_states_at_300_K_per_cm3": 4.9e+19, "valence_top_at": "Γ", "distance_to_the_next_valence_band_eV": 0.0}, "structure": {"cell": {"a": 3.729, "b": 17.856, "c": 12.011}, "sites": [["Sr", "4a", 0, 0.1155, 0], ["Sr", "4a", 0, 0.1249, 0.3768], ["Ga", "4a", 0, 0.4378, 0.232], ["Al", "4a", 0, 0.2247, 0.6558], ["S", "4a", 0, 0.045, 0.6249], ["S", "4a", 0, 0.2848, 0.0244], ["S", "4a", 0, 0.3125, 0.2875], ["S", "4a", 0, 0.3494, 0.6849], ["S", "4a", 0, 0.4955, 0.3961]], "relaxed_in": "r²SCAN", "starting_structure": "a calculated one from the Alexandria database"}, "ground_state": {"method": "r²SCAN", "program": "dft", "energy_above_hull_meV_per_atom": 82, "magnetic_order": "none"}, "run_times": {"this_property": ["r²SCAN single point with band energies, 6 runs (18 atoms, 24 k-points): from 10 s (bands at 34 k-points) to 48 s (bands at 320 k-points) on 16 vCPUs (AMD EPYC), summing to 3.2 min.", "BoltzTraP2, band interpolation and Boltzmann transport (18 atoms, 8 bands, 637 irreducible k-points): 13 s on 4 vCPUs (AMD EPYC).", "Together these used 53 vCPU-minutes."]}}